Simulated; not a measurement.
{"guest": "Sc", "face": "θ-CuAl₂(001)", "about": "Sc in place of Al, from the face inwards. That bears on whether it gathers at the face of a growing film of CuAl2, or is buried in it. The face was cut from the crystal with a = 6.04, c = 4.87 Å, with Al outermost.", "method": "Plane-wave PAW DFT in VASP 6.6.1, with its usual datasets at 450 eV. rev-vdW-DF2 made the structures, from the proposals of the learned potential PET-MAD. RPBE, BEEF-vdW and r²SCAN+rVV10 are single points on those, with all lengths scaled to each one's own lattice. The face is an ideal one, in a small cell with no other defect, and energies are electronic unless they say otherwise. The slab is Al48Cu20, 11.9 Å thick with its lowest 24 atoms held, in a cell of 0.73 nm² by 25.7 Å. Its k-mesh is 3×3 for structures and 4×4 shifted for energies, which are extrapolated from a Gaussian smearing of 0.2 eV, and have a dipole correction. The slab's runs have no spin, and each state was tested for a magnet from one start in rev-vdW-DF2. Against rev-vdW-DF2's, lengths are +1.1% in RPBE, +0.4% in BEEF-vdW, -1.1% in r²SCAN+rVV10. The guest is counted from solid Sc, and the atom that it replaces from solid Al, which needn't be in equilibrium with this compound.", "search": "One Al atom was replaced in each of 3 of its planes. At each site, PET-MAD relaxed 32 starts up to 1.5 Å off the site, and DFT the lowest one or two that stayed within 2.4 Å of it and left the other atoms on theirs. Any structure in which whole planes of the film had slid was set aside, even if lower, since these values are for the unfaulted film. The guest may be lower between the atoms, on top of the face, or where a neighbour has filled the site, none of which is sought here, and nor is any barrier.", "known_errors": ["Our check against measurements, mostly quoted ones, had only lone atoms in pure metals, with no halogen and only two on a lattice site. It added the interstitials' zero-point energies. For the deepest H's energy against the enthalpy of solution in the bulk, in 14 cases (H), rev-vdW-DF2 was off by a mean 0.11 eV (24% of their mean size), and by 21% in the changes between them, which met our mark. The first figure is 42% in RPBE, 52% in BEEF-vdW and 23% in r²SCAN+rVV10. For the face's state against the deepest, beside the enthalpy of segregation, in 15 cases (C, S, Si and H), rev-vdW-DF2 was off by a mean 0.29 eV (23% of their mean size), and by 56% in the changes between them, which missed our mark. The first figure is 25% in RPBE, 25% in BEEF-vdW and 30% in r²SCAN+rVV10. Those on a lattice site were off by 0.70 eV (50%) and 0.75 eV (79%), against measurements that we had marked beforehand as weak.", "In random samples, the differences between a case's states and tops moved by a mean 0.01 eV (1% of their mean size) and at most 0.10 eV, in 174 cases, with two more k-points each way in rev-vdW-DF2. Lone atoms' formation energies then moved by a mean 0.01 eV (1% of their mean size) and at most 0.14 eV, in 171 cases. The Bader charges' grid wasn't tested.", "Our DFT code, a second code with its own datasets, differed on the energies between states and tops by a mean 0.02 eV (1% of their mean size) and at most 0.14 eV, in 122 cases, and in r²SCAN+rVV10 by a mean 0.02 eV (1% of their mean size) and at most 0.15 eV, in 122 cases. It didn't repeat the formation energies.", "On lattice sites, a larger slab moved those differences in rev-vdW-DF2 by a mean 0.11 eV (13% of their mean size) and at most 0.53 eV, in 18 cases, and the formation energies by a mean 0.09 eV (5% of their mean size) and at most 0.59 eV, in 20 cases.", "Between the atoms, a larger slab moved those differences in rev-vdW-DF2 by a mean 0.08 eV (4% of their mean size) and at most 0.37 eV, in 9 cases, and the formation energies by a mean 0.05 eV (4% of their mean size) and at most 0.20 eV, in 9 cases.", "With three times the starts, on the same potential, 1 of 119 states and 1 of 15 tops were new or over 0.05 eV lower."], "sites": [{"site_under_the_outermost_atoms_Å": 0.0, "the_guest_lies": "in the site", "formation_energy_eV": {"rev-vdW-DF2": -0.67, "RPBE": -0.67, "BEEF-vdW": -0.74, "r²SCAN+rVV10": -0.84, "range": "0.17 eV, 23% of their mean size", "signs": "agree"}, "energy_over_that_at_4.7_Å_eV": {"rev-vdW-DF2": 0.12, "RPBE": 0.06, "BEEF-vdW": 0.05, "r²SCAN+rVV10": -0.02, "range": "0.14 eV, of values near zero", "signs": "too near zero to tell"}, "in_rev-vdW-DF2": {"move_off_the_site_Å": 0.44, "height_over_the_clean_face's_outermost_atoms_Å": 0.17, "nearest_neighbours_Å": {"Cu": [2.7, 2.7], "Al": [2.88, 2.96, 2.96, 3.02, 3.13, 3.14]}, "bader_charge_e": 1.24, "largest_move_of_a_film_atom_Å": 0.77, "it_and_its_neighbours_Å": "Sc 0.00 0.00 0.17; Cu -1.13 2.18 -0.95; Cu -1.13 -2.19 -0.95; Al 2.87 -0.01 0.41; Al 0.96 1.34 -2.28; Al 0.97 -1.34 -2.28; Al -1.85 0.00 -2.22; Al 1.05 -2.94 0.06; Al 1.04 2.96 0.06"}}, {"site_under_the_outermost_atoms_Å": 2.3, "the_guest_lies": "in the site", "formation_energy_eV": {"rev-vdW-DF2": -0.57, "RPBE": -0.49, "BEEF-vdW": -0.56, "r²SCAN+rVV10": -0.59, "range": "0.10 eV, 18% of their mean size", "signs": "agree"}, "energy_over_that_at_4.7_Å_eV": {"rev-vdW-DF2": 0.22, "RPBE": 0.24, "BEEF-vdW": 0.23, "r²SCAN+rVV10": 0.23, "range": "0.02 eV, 9% of their mean size", "signs": "agree"}, "in_rev-vdW-DF2": {"move_off_the_site_Å": 0.1, "height_over_the_clean_face's_outermost_atoms_Å": -2.23, "nearest_neighbours_Å": {"Cu": [2.67, 2.67, 2.67, 2.67], "Al": [2.87, 2.89, 2.94, 3.0, 3.0, 3.07, 3.07, 3.16, 3.16, 3.21, 3.21]}, "bader_charge_e": 1.29, "largest_move_of_a_film_atom_Å": 0.26, "it_and_its_neighbours_Å": "Sc 0.00 0.00 -2.23; Cu -0.81 2.22 -3.47; Cu -0.71 -2.15 -0.83; Cu -0.81 -2.22 -3.47; Cu -0.71 2.15 -0.82; Al 2.87 0.00 -2.26; Al -1.81 0.00 0.02; Al -1.60 0.00 -4.70; Al 1.52 1.31 0.01; Al 1.51 -1.31 0.01; Al 1.31 1.35 -4.66; Al 1.31 -1.35 -4.66; Al -2.85 1.37 -2.28; Al -2.85 -1.37 -2.28; Al 1.36 2.90 -2.27; Al 1.36 -2.91 -2.27"}}, {"site_under_the_outermost_atoms_Å": 4.7, "the_guest_lies": "in the site", "formation_energy_eV": {"rev-vdW-DF2": -0.79, "RPBE": -0.72, "BEEF-vdW": -0.79, "r²SCAN+rVV10": -0.82, "range": "0.10 eV, 13% of their mean size", "signs": "agree"}, "in_rev-vdW-DF2": {"move_off_the_site_Å": 0.4, "height_over_the_clean_face's_outermost_atoms_Å": -4.68, "nearest_neighbours_Å": {"Cu": [2.74, 2.74, 2.75, 2.76], "Al": [2.9, 2.95, 2.96, 3.02, 3.02, 3.02, 3.04, 3.1, 3.1]}, "bader_charge_e": 1.28, "largest_move_of_a_film_atom_Å": 0.59, "it_and_its_neighbours_Å": "Sc 0.00 0.00 -4.68; Cu 1.13 -2.19 -5.87; Cu 1.13 2.19 -5.87; Cu 1.07 -2.17 -3.37; Cu 1.07 2.18 -3.37; Al -2.89 0.00 -4.59; Al -0.98 -1.35 -7.12; Al -0.98 1.35 -7.12; Al 1.87 0.00 -7.05; Al -1.07 -1.34 -2.21; Al -1.07 1.34 -2.20; Al 1.78 0.00 -2.22; Al -1.03 2.92 -4.65; Al -1.04 -2.92 -4.65"}}], "doubts": ["Some of these results are doubtful; see the notes after them."], "notes_on_the_results": {"doubts": ["The state at 0.0 Å may be a magnet, as its test with spin gave no usable energy."]}, "run_times": ["rev-vdW-DF2 single points on a crystal at several volumes in VASP, 3 runs (1 to 6 atoms): 364 to 532 s each on 16 vCPUs (AMD EPYC).", "RPBE single points on a crystal at several volumes in VASP, 3 runs (1 to 6 atoms): 19 to 125 s each on 16 vCPUs (AMD EPYC).", "BEEF-vdW single points on a crystal at several volumes in VASP, 3 runs (1 to 6 atoms): 347 to 625 s each on 16 vCPUs (AMD EPYC).", "r²SCAN+rVV10 single points on a crystal at several volumes in VASP, 3 runs (1 to 6 atoms): 100 to 693 s each on 16 vCPUs (AMD EPYC).", "a search with the learned potential PET-MAD, 4 runs (68 atoms): 50 to 103 s each on 16 vCPUs (AMD EPYC).", "rev-vdW-DF2 relaxation of a slab in VASP, with the learned potential PET-MAD choosing the steps, 6 runs (68 atoms): 570 to 927 s each on 16 vCPUs (AMD EPYC, Intel Xeon).", "rev-vdW-DF2 single point on a slab in VASP, with Bader's charges by critic2, 4 runs (68 atoms): 421 to 528 s each on 16 vCPUs (AMD EPYC).", "RPBE, BEEF-vdW and r²SCAN+rVV10 single points on a slab in VASP, 4 runs (68 atoms): 2,166 to 3,688 s each on 16 vCPUs (AMD EPYC).", "rev-vdW-DF2 test for spin in VASP, 4 runs (68 atoms): 1,581 to 5,539 s each on 16 vCPUs (AMD EPYC)."]}